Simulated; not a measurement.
{"molecule": "GeH3(NH2)", "what": "The cross section and rate for the ionisation of aminogermane by electrons, with its polarisability, in the gas", "formula": "H5GeN", "ligands": {"NH2": "amido"}, "about": "Each species is calculated as one molecule in vacuum, in its lowest form found. Molecules are chosen to fill series, and some have never been made.", "series": ["The ions of MH3(NH2), in the gas", "The ions of Ge(NH2)X3, in the gas", "The ions of GeH3X, in the gas", "The ions of GeHₙ(NH2), in the gas", "The ions of GeH₄₋ₙ(NH2)ₙ, in the gas"], "method": {"structure": "The lowest form found of the neutral, a singlet, from starts that the learned potential OrbMol-v2 proposed. It was relaxed in ωB97X-D3(BJ), in PySCF.", "cross_section": "The binary-encounter-Bethe (BEB) model of Kim and Rudd (Phys. Rev. A 50, 3954), a formula with no fitted constant, on the binding and kinetic energies of Hartree–Fock orbitals from PySCF 2.15.1. Those are in def2-TZVP. The level with the largest share (98%) of the orbital that ωB97X-D3(BJ)'s ion lacks is moved to ωB97M-V's vertical ionisation energy, as is any that lies above that, and the others keep Hartree–Fock's energies, which are often too deep. The rates depend strongly on those levels, so they're rougher than the peak. It's the total over all the ions that a collision gives, but leaves out excitation followed by autoionisation. Orbitals of like energies are listed together. Atoms beyond Ne have that basis uncontracted, and SBKJC core potentials, after Huo and Kim (Chem. Phys. Lett. 319, 576). Ionisation from those cores is left out.", "on_G₀W₀'s_levels": "The same sum, on ωB97X-D3(BJ)'s orbitals in that basis, with their binding energies from PySCF's G₀W₀ (density-fitted, by analytic continuation), and with no level moved. Each estimates a band of the photoelectron spectrum, without spin–orbit coupling, though beyond about 20 eV a real band often breaks up into satellites. Levels that DFT puts deeper than 40 eV only keep DFT's energies, and are marked so. A level's make-up is Löwdin's, in the free atoms' orbitals.", "dipole_and_polarisability": "ωB97M-V without its VV10 term, in PySCF, with all electrons in x2c-TZVPPall and diffuse functions. The polarisability is the electronic part alone, from the dipole in small static fields."}, "checks_against_measurements": ["On 13 measured peak cross sections of main-group molecules (etchants, CO2 and halides of Si, Ga, Ge and Sn), BEB on Hartree–Fock's levels is off by a mean of 1.54 Å² (20.6%), and it misses the limits that were set beforehand (20% in values, 50% in their differences, and 85% of those with the right sign). Its mean signed error is -9.8%, and its largest is 3.71 Å². Its differences between related molecules are 38% off, and 10 of the 11 that are clearly not zero have the right sign. On those 13, BEB on G₀W₀'s levels is off by 22.7%, and misses the limits too. On 7 more (alcohols, oxides of nitrogen and C2H2), which are too few to judge, the two are off by 12.5% and 20.6%, or 16.1% and 19.5% with a rough value for SiMe4.", "The rates, and the cross sections away from the peak, aren't checked.", "On 240 measured photoelectron bands up to 20 eV, of 50 small closed-shell molecules with no metal (matched in order), G₀W₀ is off by a mean of 0.24 eV (1.6%) and at most 1.0 eV, which passes the limit of 3% that was set beforehand. On 58 measured first bands of closed shells, many with heavy atoms, G₀W₀ is off by a mean of 0.15 eV (1.3%) and at most 0.5 eV, which passes the limit of 3% that was set beforehand. Radicals' aren't checked.", "On 16 measured polarisabilities (of hydrides, halides, three metallocenes and OsO4), ωB97M-V is off by a mean of 0.31 Å³ (3.6%), which passes the limit of 6% that was set beforehand, as do its trends. It had no case like this one, so this counts as unchecked."], "vertical_ionisation_energy_eV": {"ωB97M-V": 9.79, "PBE0-D3(BJ)": 9.62, "r²SCAN-D4": 9.51, "B2GP-PLYP-D3(BJ)": 9.78, "CCSD(T)": 9.84}, "Hartree–Fock_orbitals_[binding_eV,kinetic_eV,electrons]": [[10.8, 36.2, 2, "moved to the ionisation energy"], [12.7, 14.9, 2], [13.0, 19.3, 2], [14.4, 30.5, 2], [17.5, 34.0, 2], [20.0, 14.0, 2], [30.5, 47.4, 2], [422.8, 601.9, 2]], "BEB_cross_section_Å²": {"10 eV": 0.0259, "12 eV": 0.291, "15 eV": 1.11, "20 eV": 2.78, "30 eV": 5.16, "50 eV": 6.88, "70 eV": 7.13, "100 eV": 6.79, "200 eV": 5.21, "500 eV": 2.98, "1000 eV": 1.78}, "its_peak": {"eV": 68, "Å²": 7.13}, "BEB_rate_coefficient_for_Maxwellian_electrons_m³_per_s": {"kT = 2 eV": {"value": 1.8e-16, "with_the_methods'_highest_and_lowest_ionisation_energies": [1.8e-16, 2e-16]}, "kT = 3 eV": {"value": 1.5e-15, "with_the_methods'_highest_and_lowest_ionisation_energies": [1.5e-15, 1.6e-15]}, "kT = 5 eV": {"value": 1e-14, "with_the_methods'_highest_and_lowest_ionisation_energies": [9.9e-15, 1e-14]}, "kT = 10 eV": {"value": 5.2e-14, "with_the_methods'_highest_and_lowest_ionisation_energies": [5.1e-14, 5.3e-14]}}, "on_G₀W₀'s_levels": {"G₀W₀_levels_[binding_eV,kinetic_eV,electrons,make-up]": [[10.0, 38.5, 2, "78% N 2p"], [12.4, 15.3, 2, "59% H 1s, 36% Ge 4p"], [12.5, 18.5, 2, "44% H 1s, 36% Ge 4p"], [13.6, 30.8, 2, "50% N 2p, 23% H 1s"], [16.6, 34.5, 2, "63% N 2p, 32% H 1s"], [18.7, 14.2, 2, "45% Ge 4s, 35% H 1s"], [26.7, 47.8, 2, "60% N 2s, 27% H 1s"], [391.5, 601.4, 2, "100% N 1s", "DFT's"]], "BEB_cross_section_Å²": {"10 eV": 0.000446, "12 eV": 0.241, "15 eV": 1.22, "20 eV": 3.04, "30 eV": 5.54, "50 eV": 7.31, "70 eV": 7.53, "100 eV": 7.15, "200 eV": 5.47, "500 eV": 3.12, "1000 eV": 1.86}, "its_peak": {"eV": 66, "Å²": 7.54}, "BEB_rate_coefficient_for_Maxwellian_electrons_m³_per_s": {"kT = 2 eV": 1.8e-16, "kT = 3 eV": 1.6e-15, "kT = 5 eV": 1.1e-14, "kT = 10 eV": 5.5e-14}, "agreement": "Its first level, at 10.00 eV, is 2% above ωB97M-V's vertical ionisation energy. Its peak is 6% above that on Hartree–Fock's levels, and its rate at kT = 3 eV is 5% above theirs."}, "in_ωB97M-V": {"dipole_moment_D": 1.05, "mean_polarisability_Å³": 6.35}, "atoms_in_ωB97X-D3(BJ)_Å": "Ge 0.000 0.000 0.000; H -0.271 -1.327 -0.742; H -1.318 0.772 0.130; H 0.595 -0.315 1.377; N 1.191 1.111 -0.862; H 0.879 1.428 -1.770; H 2.120 0.726 -0.961", "run_times": ["ωB97X-D3(BJ) relaxations of a neutral species, with its vibrations, and its single points in four functionals and with spin–orbit coupling, and its ions at that structure, its Hartree–Fock orbitals and its dipole in small fields, in PySCF (7 atoms): 141 s on 4 vCPUs (AMD EPYC).", "ωB97X-D3(BJ) single points of a neutral and its cation, with the neutral's Hartree–Fock orbitals and G0W0 levels, in PySCF (7 atoms): 22 s on 4 vCPUs (Intel Xeon)."]}